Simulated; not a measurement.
{"formula": "Li4Pa3Se8", "space_group": "R-3m", "property": "refractive index and optical absorption", "method": {"name": "r²SCAN+rVV10 by independent particles, moved to HSE06's gap, without excitons, local fields, phonons or spin–orbit coupling", "program": "dft", "known_error": "We have no test on magnets, and in our tests on 54 other crystals with direct gaps over 1.2 eV, it missed the refractive index measured below the gap by 3% on average."}, "notes": ["Spin–orbit coupling, which is left out, splits a partly filled f shell, and may change the gap and this spectrum markedly.", "The onsets share the error of HSE06's gap. We have no test on such magnets, and in our tests on four magnetic dioxides of actinides HSE06 missed the measured gap by 0.3 eV on average.", "The remaining notes are on the crystal's structure and ground state.", "Few compounds of Pa have been made, so a missing competing phase is likelier than usual.", "A partly filled 5f shell has several states in r²SCAN, and a calculation can end in one that is up to 0.1 eV per atom above the lowest, with another gap and another ranking of the magnetic orders.", "r²SCAN puts the filled 5f levels of protactinium too high and the empty ones too low, so the real gap may be much wider than r²SCAN's.", "With spin–orbit coupling a gap in r²SCAN+rVV10 is usually too narrow, so it needn't be nearer the real one than the gap without.", "r²SCAN+rVV10 can choose the wrong magnetic order, or give one to a crystal that really has none."], "caution": "Some of these results are doubtful; see the notes after them.", "values": {"refractive_index_at_long_wavelengths": 2.31, "electronic_permittivity": 5.33, "refractive_index_at_589_nm": 2.56, "refractive_index_at_589_nm_by_polarisation": {"across c": 2.67, "along c": 2.33}, "birefringence_at_long_wavelengths": 0.177, "birefringence_at_589_nm": 0.389, "abbe_number": null, "onset_of_direct_absorption_at_1_per_μm_eV": 2.1, "onset_above_band_gap_eV": 0.04, "onset_of_direct_absorption_at_10_per_μm_eV": 4.18, "direct_absorption_at_589_nm_per_μm": 1.0, "efficiency_of_an_ideal_solar_cell_0.5_μm_thick_by_direct_absorption_percent": 18.5}, "structure": {"cell": {"a": 8.251, "c": 20.322}, "sites": [["Li", "3a", 0, 0, 0], ["Li", "3b", 0, 0, 0.5], ["Li", "6c", 0, 0, 0.3675], ["Pa", "9d", 0.5, 0, 0.5], ["Se", "6c", 0, 0, 0.2456], ["Se", "18h", 0.1642, 0.8358, 0.0879]], "relaxed_in": "r²SCAN+rVV10", "starting_structure": "a calculated one from the Alexandria database"}, "ground_state": {"method": "r²SCAN+rVV10", "program": "dft", "energy_above_hull_meV_per_atom": 71, "magnetic_order": "antiferromagnetic", "kind_of_order_is_decided_in_this_method": false}, "notes_on_the_results": {"notes": ["Every transition is moved up by 1.42 eV, which makes the least direct gap 2.07 eV, as in HSE06. That is also its band gap.", "The transition across r²SCAN+rVV10's least direct gap is forbidden or nearly so: its Kane energy 2|p|²/m is under 0.01 eV. The first transition at that point whose mean Kane energy is 1 eV or more lies 2.62 eV higher.", "The polarisations' onsets lie close together: their spread, from where one reaches 1 per μm to where all do, is 0.07 eV.", "Up to 9 eV, the mean ε₂, smoothed by 0.1 eV, has peaks of 1.3 at 2.5 eV, 6.8 at 4.8 eV and 8.4 at 8.0 eV.", "Light of 589 nm lies above the direct gap, so the index there is the real part of a complex one, which we haven't tested and which can change fast with the wavelength. The mean index doesn't rise from 656 nm to 486, where it is 2.45 and 2.35, so it has no Abbe number.", "Sunlight (AM1.5G) offers 13.1 mA/cm² above the band gap of 2.07 eV, of which a film 500 nm thick on a mirror, with no reflection at its front, absorbs 11.4. With only the radiative loss of a perfect absorber with that gap, a film's efficiency would be 18.5%. That is as uncertain as the absorption near the edge.", "The shift exceeds the gap that it corrects, so the strength of the absorption near the edge is uncertain. Where that absorption is strong, the index is uncertain too, even at long wavelengths. In a magnet one shift for all transitions is crude, and those within an ion's own shell, which colour many such crystals, are missing. Its magnetic order, with its orbitals, has less symmetry than the given structure, and so adds to any difference between polarisations. Domains, or warmth, would average that part out. With Pa, spin–orbit coupling could lower the edge by anything from almost nothing to about 1.2 eV, and no value from this spectrum is corrected for that. If p, d or f levels of Pa form a band edge, spin–orbit coupling mixes them, which can brighten a weak or forbidden transition, though not one that parity forbids. r²SCAN+rVV10 misplaces the f levels of Pa, so the transitions from or to them are unreliable.", "The order of its spins splits polarisations that the given structure makes alike, so the spread of the onsets is unsure, and the birefringence may owe something to that order.", "The remaining notes are on the crystal's structure and ground state.", "The ground state's moments on protactinium are the spins alone, without the orbital moments that spin–orbit coupling brings. The real moments on protactinium, and their order, may be quite different, or they may vanish.", "The magnetic order is undecided, since the lowest states are too close to rank with confidence.", "The gap depends on the order: in r²SCAN+rVV10 and on the same k-points, another state, with a net moment of 1.0 μB per formula unit, has a gap that is 0.09 eV narrower.", "The ground state's band edges weren't searched for again with spin–orbit coupling, so its gap with that may be too wide."]}, "run_times": {"this_property": ["HSE06 single point with band energies, with its SCF unconverged (30 atoms, 8 k-points, bands at 7 k-points, spin-polarised): 4.3 min on 32 vCPUs (Intel Xeon).", "HSE06 single point with band energies, 2 runs (30 atoms, 8 k-points, bands at 7 k-points, spin-polarised): 15 to 39 min each on 32 vCPUs (Intel Xeon).", "PBEsol+U single point, 2 runs (30 atoms, 4 k-points, spin-polarised): 1.7 to 15 min each on 4 vCPUs (Intel Xeon).", "PBEsol+U search for the lowest filling of the orbitals (30 atoms, 4 k-points, spin-polarised, light settings): 8.4 min on 16 vCPUs (Intel Xeon).", "r²SCAN+rVV10 single point with independent-particle optics, 2 runs (30 atoms, 64 k-points, spin-polarised): 17 min (1 k-point for the optics, 118 empty bands) and 2.2 h (215 empty bands, k·p interpolation between the k-points) on 16 vCPUs (Intel Xeon).", "Together these used 75 vCPU-hours."]}}